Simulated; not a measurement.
{"formula": "WMo2Te4Se2", "space_group": "P3m1", "property": "Bader charges", "method": {"name": "r²SCAN+rVV10, with Bader's analysis of the density", "program": "our DFT code", "known_error": "In our tests on over 100 crystals, our DFT code's and VASP's mean charges of an element differed by 0.01 e in the median, and by about 0.3 e at most, in perchlorates, where our DFT code's match a calculation with all the electrons."}, "notes": ["Sites are numbered by element in the order of the structure's list, and are given only where an element's atoms differ by 0.05 e or more.", "A Bader charge is not an oxidation state: in a salt it's usually smaller, and in an alloy it also counts how the atoms share the space.", "Our own script averages the atoms' charges, and gives any maximum of the density on a bond between two like atoms of a non-metal or metalloid to those atoms.", "The values leave out spin–orbit coupling.", "The remaining notes are on the crystal's structure and ground state.", "With spin–orbit coupling a gap in r²SCAN+rVV10 is usually too narrow, so it needn't be nearer the real one than the gap without."], "caution": "The crystal's structure or ground state is in some doubt; see the notes after the results.", "values": {"mean_charges_e": {"W": 0.7, "Mo": 0.88, "Te": -0.33, "Se": -0.57}, "charges_of_unlike_sites_e": {"Mo1": 0.65, "Mo2": 1.11}, "mean_basin_volumes_Å3": {"W": 16.4, "Mo": 15.2, "Te": 31.0, "Se": 25.7}}, "structure": {"cell": {"a": 3.457, "c": 21.456}, "sites": [["W", "1a", 0, 0, 0], ["Mo", "1a", 0, 0, 0.3676], ["Mo", "1b", "1/3", "2/3", 0.6838], ["Te", "1b", "1/3", "2/3", 0.0854], ["Te", "1b", "1/3", "2/3", 0.2825], ["Te", "1b", "1/3", "2/3", 0.4528], ["Te", "1b", "1/3", "2/3", 0.9146], ["Se", "1a", 0, 0, 0.6088], ["Se", "1a", 0, 0, 0.7589]], "relaxed_in": "r²SCAN+rVV10", "starting_structure": "a calculated one from the Alexandria database"}, "ground_state": {"method": "r²SCAN+rVV10", "program": "our DFT code", "energy_above_hull_meV_per_atom": 66, "magnetic_order": "none"}, "notes_on_the_results": {"notes": ["The remaining notes are on the crystal's structure and ground state.", "Another structure of this formula, one from the Materials Project in space group P3m1 too but with its atoms arranged differently, lies 24 meV per atom below the crystal.", "In r²SCAN+rVV10, a gap as narrow as this crystal's is often half the real one, or less."]}, "run_times": {"this_property": ["Our DFT code, r²SCAN+rVV10 single point with Bader charges (9 atoms, 225 k-points): 69 s on 4 vCPUs (Intel Xeon)."]}}